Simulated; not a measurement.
{"material": "amorphous Ge₄₀Te₃₇Se₂₃", "nominal_atomic_percent": {"Ge": 40.0, "Se": 23.0, "Te": 37.0}, "how_its_cells_were_made": "A learned potential (a NEP) cooled 6 melts of about 100 atoms (starting temperature 1200 K) at 0.7 K/ps, under 0.3 GPa, and another, PET-MAD, annealed them. VASP, in r²SCAN+rVV10 without spin, then relaxed each glass's atoms and volume at 0 K. The melts were cooled under a load, which was chosen to bring six trial glasses near their measured densities. So fast a quench leaves more disorder than a real glass has, and the composition may really crystallise or unmix.", "cell": "Number 5 of 6. One cell's values scatter about the glass's.", "atoms_in_the_cell": {"Ge": 40, "Se": 23, "Te": 37}, "structure": {"method": "A learned potential's quench, last relaxed in r²SCAN+rVV10 by our DFT code.", "cubic_cell_side_angstrom": 14.65, "positions_angstrom": {"Ge": [[13.78, 14.34, 11.21], [7.99, 2.95, 2.27], [7.69, 12.43, 5.88], [0.67, 1.46, 3.63], [9.93, 8.04, 0.13], [10.46, 0.94, 10.31], [3.35, 8.42, 0.69], [1.82, 5.25, 4.75], [7.77, 4.02, 4.55], [4.68, 3.31, 8.93], [13.67, 12.66, 7.28], [0.96, 9.93, 6.32], [0.72, 8.25, 3.19], [6.24, 0.69, 4.35], [13.98, 2.17, 12.54], [5.96, 8.8, 6.45], [0.83, 5.55, 0.55], [6.92, 0.24, 11.21], [3.95, 5.35, 12.26], [0.22, 4.08, 7.43], [8.79, 7.35, 3.67], [12.36, 10.75, 0.09], [5.05, 11.11, 12.52], [12.14, 2.72, 1.56], [13.59, 11.61, 3.67], [9.82, 6.9, 9.27], [5.8, 13.46, 7.22], [3.63, 9.2, 10.86], [10.01, 5.64, 0.71], [1.51, 1.19, 0.4], [6.57, 6.62, 9.83], [3.79, 7.82, 5.18], [13.18, 1.98, 7.84], [11.6, 13.94, 13.11], [10.43, 6.65, 6.88], [1.88, 5.67, 10.99], [8.15, 11.29, 13.54], [4.99, 14.56, 14.23], [7.49, 3.42, 8.21], [11.5, 13.27, 6.26]], "Se": [[6.84, 6.18, 4.39], [11.33, 0.98, 6.54], [8.35, 14.22, 4.41], [1.79, 1.82, 12.81], [12.01, 4.53, 0.01], [6.11, 2.71, 5.69], [1.88, 7.74, 9.89], [6.02, 1.59, 2.15], [11.91, 2.76, 9.75], [2.89, 9.81, 13.25], [1.8, 2.92, 1.98], [0.56, 12.37, 5.37], [10.43, 5.72, 3.07], [9.72, 11.96, 7.16], [4.49, 14.0, 5.14], [5.01, 5.78, 8.31], [13.35, 9.31, 4.13], [9.65, 8.49, 5.55], [2.01, 6.74, 6.59], [0.83, 8.2, 0.73], [11.61, 12.9, 3.89], [12.03, 8.62, 1.06], [3.65, 6.01, 3.48]], "Te": [[5.51, 7.44, 12.07], [13.01, 10.4, 12.25], [10.28, 12.42, 0.33], [2.24, 11.01, 8.49], [2.9, 13.81, 1.18], [1.85, 3.42, 9.53], [0.19, 14.64, 8.62], [9.86, 1.3, 12.81], [13.77, 10.45, 8.53], [9.35, 8.85, 12.41], [5.06, 10.99, 7.99], [7.68, 4.56, 0.28], [12.92, 7.18, 6.88], [11.61, 7.44, 11.05], [13.32, 5.79, 9.17], [2.73, 9.87, 3.77], [11.5, 13.18, 10.29], [14.47, 11.88, 1.22], [8.5, 4.88, 10.43], [4.59, 14.49, 9.74], [8.27, 0.82, 8.82], [9.66, 4.03, 6.44], [3.57, 13.4, 12.13], [14.19, 5.76, 3.6], [13.44, 0.73, 0.4], [14.54, 5.45, 12.61], [7.95, 8.73, 9.09], [13.07, 3.05, 3.99], [7.87, 12.35, 11.11], [0.45, 12.21, 12.2], [6.65, 10.42, 4.44], [8.08, 8.94, 1.74], [5.93, 12.11, 0.36], [3.6, 5.48, 0.15], [5.3, 3.25, 11.58], [9.98, 1.32, 1.96], [2.07, 2.76, 5.58]]}}, "density": {"method": "The volume that VASP's r²SCAN+rVV10 gave after the learned potential's quench.", "known_error": "It was about 4% under the measured density in 32 chalcogenide glasses and films.", "g_per_cm3": 4.99}, "thermal_conductivity": {"method": "Calculated by the harmonic theory of Allen and Feldman, in r²SCAN+rVV10 without spin, by our plane-wave PAW DFT code. That relaxed the cell's atoms again at its volume, to 0.003 eV/Å, and found its force constants by perturbation theory, at 300 eV and Γ. They were interpolated to 4×4×4 wavevectors, with the long-ranged forces of the Born charges. A mode's diffusivity sums its couplings to the others by the heat flux, and we gave that sum's delta function a Gaussian's standard deviation of 0.34 meV, which is four spacings of the lower half of the modes. The modes have Bose–Einstein statistics, and the structure is frozen at every temperature. Anharmonicity, the long free paths of sound waves, any electrons' heat and a film's interfaces are left out.", "known_error": "It usually reads low, and it failed its check on changes. For about 35 chalcogenide glasses and films at room temperature, it gave a median of about 0.75 of the measured value, and 0.6 to 1.15 for eight in ten. Most bulk selenides read about 0.7, as did Ge₂Sb₂Te₅, the best-measured film, while one laboratory's films and two Te-rich glasses mostly read high. It followed the changes among bulk Ge–Ga–Se glasses, but among like tellurides it did worse than assuming none. Other temperatures are unchecked, and many such glasses soften or crystallise below 600 K.", "at_300_k_w_per_m_k": 0.146, "along_x_y_and_z_at_300_k_w_per_m_k": [0.137, 0.141, 0.158], "by_temperature_w_per_m_k": {"100 K": 0.135, "150 K": 0.141, "200 K": 0.144, "250 K": 0.145, "300 K": 0.146, "400 K": 0.146, "500 K": 0.147, "600 K": 0.147}}, "dielectric_response": {"method": "Perturbation theory in r²SCAN+rVV10 by our DFT code, on one shifted k-point, with the ions' part from the harmonic modes at Γ. One soft mode can dominate that part in a cell.", "known_error": "These weren't checked against measurements, and defect levels in a quenched cell's gap can inflate them. In 99 chalcogenide cells the electronic constant was a median 6% above that of a method in VASP, and the static one 9%. In this cell, the program warned that the k-points may be too few for this response.", "electronic_dielectric_constant": 15.3, "static_dielectric_constant": 27.3, "mean_born_charges_e": {"Ge": 2.18, "Se": -1.78, "Te": -1.25}}, "run_times": ["r²SCAN+rVV10 relaxation, perturbation theory with a field and Allen–Feldman sums in our DFT code (100 atoms): 1,081 s on 16 vCPUs (AMD EPYC)."]}